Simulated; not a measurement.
{"formula": "CuNi2(SeO3)2Cl2", "space_group": "C2/m", "property": "relaxed structure and formation energy", "method": {"name": "r²SCAN+U+rVV10 (U = 2.4 eV on Ni)", "program": "dft", "known_error": "On oxides and halides with a U in our tests, it missed measured formation enthalpies by 0.03 eV per atom and volumes by 2% on average. Its competing phases and elements may have used any of our builds. Put on one zero, their energies agreed within 0.13 meV per atom in nine of ten, but about one magnetic run in fifty ended in another state."}, "notes": ["The hull is built from a list of measured and predicted phases of these elements, in the same method. Most of those were relaxed by a learned potential and then loosely by DFT, which in a few left the potential's cell as it was.", "The energies of the metals with a U, and of O₂, F₂ and Cl₂, each have a shift that is fitted to measured formation enthalpies.", "A label such as O1 counts that element's sites, in the structure's order.", "Our list of phases has no other structure of this formula, so none was compared.", "r²SCAN binds monovalent Cu in oxides too weakly against divalent Cu and the metal, by about 0.1 eV for each Cu atom in our test against measurement. So it makes Cu₂O unstable against CuO and Cu, though the real one is stable.", "Its gap is called direct or indirect in the zone of the magnetic cell, which is twice as large as the crystal's primitive cell and folds its bands.", "r²SCAN+U+rVV10 can choose the wrong magnetic order, or give one to a crystal that really has none."], "caution": "Some of these results are doubtful; see the notes after them.", "structure": {"cell": {"a": 9.229, "b": 6.391, "c": 6.921, "beta": 116.04}, "sites": [["Cu", "2a", 0, 0, 0], ["Ni", "4i", 0.4737, 0, 0.2197], ["Se", "4i", 0.1458, 0, 0.7235], ["Cl", "4i", 0.3084, 0, 0.4013], ["O", "4i", 0.3458, 0, 0.8857], ["O", "8j", 0.0671, 0.1869, 0.833]], "relaxed_in": "r²SCAN+U+rVV10 (U = 2.4 eV on Ni)", "before_relaxation": {"source": "a calculated one from the Open Quantum Materials Database", "space_group": "C2/m", "cell": {"a": 9.064, "b": 6.339, "c": 7.249, "beta": 112.44}, "sites": [["Cu", "2a", 0, 0, 0], ["Ni", "4i", 0.4433, 0, 0.1844], ["Se", "4i", 0.1536, 0, 0.7271], ["Cl", "4i", 0.2943, 0, 0.38], ["O", "4i", 0.3531, 0, 0.8751], ["O", "8j", 0.0763, 0.1885, 0.8428]]}}, "values": {"formation_energy_eV_per_atom": -0.967, "energy_above_hull_meV_per_atom": 28, "band_gap_eV": 1.6, "gap_is_direct": false, "least_direct_gap_eV": 1.65, "density_g_per_cm3": 4.58, "volume_Å3_per_atom": 14.11, "magnetic_order": "antiferromagnetic", "kind_of_order_is_decided_in_this_method": true, "net_moment_μB_per_formula_unit": 0.0, "dimensions_of_bonding": 3, "is_polar": false, "nearest_neighbours_Å": {"Se–O": 1.69, "Cu–O": 1.94, "Ni–O": 2.04, "Ni–Cl": 2.36}, "neighbours": {"Cu": "4 O at 1.94 Å and 2 Cl at 2.98 Å", "Ni": "4 O (2 at 2.04, 1 at 2.08 and 1 at 2.09 Å) and 2 Cl at 2.36 and 2.51 Å [NiO₄Cl₂ octahedron, angles 76 to 114°]", "Se": "3 O (1 at 1.69 and 2 at 1.74 Å) [SeO₃ trigonal pyramid]", "Cl": "2 Ni at 2.36 and 2.51 Å (98° apart) and 1 Cu at 2.98 Å", "O1": "1 Se at 1.69 Å and 2 Ni at 2.08 and 2.09 Å", "O2": "1 Se at 1.74 Å, 1 Cu at 1.94 Å and 1 Ni at 2.04 Å"}, "shortest_distances_of_other_pairs_Å": {"Cu–Se": 2.78, "Ni–Ni": 3.28, "Cu–Ni": 3.59}, "lowest_mixture_of_other_formulas": [{"formula": "NiSeO3", "space_group": "Pnma", "share_of_atoms": 0.769, "formation_energy_eV_per_atom": -1.074, "structure_is_from": "the Materials Project"}, {"formula": "CuCl2", "space_group": "C2/m", "share_of_atoms": 0.231, "formation_energy_eV_per_atom": -0.73, "structure_is_from": "the Materials Project"}], "energy_above_that_mixture_meV_per_atom": 28}, "notes_on_the_results": {"notes": ["DFT reaches this structure both by itself and after a learned potential has taken the relaxation's first steps. No distortion of lower symmetry was looked for, except any that an order of spins or orbitals brings, so the crystal may be unstable against one.", "Through its 2 Cl and 4 O, Cu shares edges with 2 Se, and corners with 8 Ni. Through its 2 Cl and 4 O, Ni shares edges with 2 Ni, and corners with 4 Cu and 4 Se. Through its 3 O, Se shares an edge with 1 Cu, and corners with 4 Ni.", "The crystal's strongest bonds, judged by their lengths, formed layers before its relaxation, and now form a three-dimensional network. A bond that joins them, Ni–Cl, has shortened from 3.15 to 2.51 Å.", "The formation energy is relative to fcc Cu, Ni's fitted energy, trigonal Se, Cl₂'s fitted energy and O₂'s fitted energy.", "Occupations of the d shells' natural orbitals, out of 1 for each spin, with U = 2.4 eV on Ni: Ni, majority 1.00 × 4, 0.99 and minority 1.00, 0.99 × 2, 0.14, 0.13.", "The crystal has moments on Cu, which has no U, and in our tests on such compounds the gap in r²SCAN+U+rVV10 was typically a third of HSE06's."]}, "run_times": {"relaxation_and_ground_state": ["The learned potential PET-OMat, first guess at the structure, which DFT may not use (13 atoms): 13 s on 4 vCPUs (Intel Xeon).", "r²SCAN+U+rVV10 single point, 9 runs (13 atoms): from 5 s (48 k-points, light settings) to 25 s (48 k-points, spin-polarised) on 4 vCPUs, summing to 2.0 min.", "r²SCAN+U+rVV10 single point, 20 runs (spin-polarised): from 8 s (26 atoms, 24 k-points, light settings) to 36 s (26 atoms, 96 k-points) on 16 vCPUs (Intel Xeon), summing to 5.1 min.", "r²SCAN+U+rVV10 relaxation, 7 runs (spin-polarised): from 9 s (13 atoms, 48 k-points, 2 steps) to 38 s (13 atoms, 48 k-points, 10 steps) on 16 vCPUs (Intel Xeon), summing to 2.2 min.", "r²SCAN+U+rVV10 single point with band energies, 3 runs (26 atoms, 96 k-points, spin-polarised): from 37 s (bands at 22 k-points) to 90 s (bands at 75 k-points) on 16 vCPUs (Intel Xeon), summing to 2.9 min.", "Together these used 2.9 vCPU-hours."]}}